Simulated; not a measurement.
{"formula": "Ba2CuRuO6", "space_group": "I4/mmm", "property": "Bader charges", "method": {"name": "r²SCAN+U (U = 3 eV on Cu), with Bader's analysis of the density", "program": "our DFT code", "known_error": "In our tests on over 100 crystals, our DFT code's and VASP's mean charges of an element differed by 0.01 e in the median, and by about 0.3 e at most, in perchlorates, where our DFT code's match a calculation with all the electrons."}, "notes": ["A Bader charge is not an oxidation state: in a salt it's usually smaller, and in an alloy it also counts how the atoms share the space.", "Our own script averages the atoms' charges, and gives any maximum of the density on a bond between two like atoms of a non-metal or metalloid to those atoms.", "Electrons between the atoms, as in an electride, count as an atom's unless the density has a maximum there.", "The remaining notes are on the crystal's structure and ground state.", "r²SCAN+U can choose the wrong magnetic order, or give one to a crystal that really has none."], "caution": "The crystal's structure or ground state is in some doubt; see the notes after the results.", "values": {"mean_charges_e": {"Ba": 1.61, "Cu": 1.29, "Ru": 2.19, "O": -1.12}, "mean_basin_volumes_Å3": {"Ba": 21.0, "Cu": 8.9, "Ru": 9.2, "O": 11.9}}, "structure": {"cell": {"a": 5.536, "c": 8.583}, "sites": [["Ba", "4d", 0, 0.5, 0.25], ["Cu", "2a", 0, 0, 0], ["Ru", "2b", 0, 0, 0.5], ["O", "4e", 0, 0, 0.2779], ["O", "8h", 0.2531, 0.2531, 0]], "relaxed_in": "r²SCAN+U (U = 3 eV on Cu)", "starting_structure": "a calculated one from the Alexandria database"}, "ground_state": {"method": "r²SCAN+U", "program": "our DFT code", "energy_above_hull_meV_per_atom": 27, "magnetic_order": "antiferromagnetic", "kind_of_order_is_decided_in_this_method": false}, "notes_on_the_results": {"notes": ["The remaining notes are on the crystal's structure and ground state.", "The crystal's relaxation began in space group I4mm with 10 atoms in the primitive cell, and ended within 0.03 Å of the higher symmetry of space group I4/mmm.", "The magnetic order is undecided, since the lowest states are too close to rank with confidence.", "The Cu and Ru ions lie on a symmetry axis and, by a rough count from the net moment, may have their d level partly filled. Uniform strains that split it led to no clearly lower state, but no run started from a Jahn–Teller distortion that alternates from ion to ion. So r²SCAN+U could have missed a gap that needs such a distortion, or an order of the orbitals or charges.", "The crystal comes out as a metal with its U, which suits insulators: a U favours moments, and an order of charges or orbitals that would open a gap can be missed.", "The ground state leaves out spin–orbit coupling, which is strong on Ru, and can change or remove the moments, and with them the order and any gap."]}, "run_times": {"this_property": ["Our DFT code, r²SCAN+U single point with Bader charges (20 atoms, 392 k-points, spin-polarised): 46 s on 16 vCPUs (AMD EPYC)."]}}